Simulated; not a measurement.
{"formula": "WSeS", "space_group": "P-3m1", "property": "point defect", "of": {"defect": "Pm on W's site"}, "method": {"name": "HSE06 supercell at one k-point, with the atoms held where r²SCAN+rVV10 left them after a search in PBEsol, and corrected for its size, with the 4f electrons of Pm held in the core, as many as Pm³⁺ has", "program": "VASP 6.6.1, with our DFT code for the band gap and the permittivities, and pydefect 0.10.1 for the correction", "known_error": "This sort of defect wasn't checked systematically, but donors' levels deeper than 0.1 eV were 0.3 eV from measured ones on average, and anion vacancies' 0.5 eV; any level at which the 4f shell of Pm gains or loses an electron is missing, and so is any charge that needs one."}, "notes": ["Charges from +1 to −1 were calculated, in a supercell of 54 atoms whose images lie 9.7 Å apart. There, at one mean-value k-point, away from Γ, VASP relaxed ten defect structures with PBEsol, and then, with r²SCAN+rVV10, the best at each charge that the defect held. A relaxation stops, often at its first step in the second functional, once it is predicted to gain under 4 meV more in the first or 8 meV in the second, and that gain is counted. One that runs out of steps may have up to 50 meV left. The size correction (after Kumagai and Oba) uses a static permittivity of 5.9 to 14.1 by axis.", "No charge more negative than −1 was calculated, though it may reach one, so a level may be missing. This Pm has three valence electrons fewer than the W that it replaces, so the defect could take electrons as far as a charge of −3, and may well have further acceptor levels. Only the nearest neighbours are listed, so longer bonds may be left out."], "caution": "Some of these results are doubtful; see the notes after them.", "values": {"host_band_gap_eV": 1.39, "stable_charges": [0, -1], "further_charges_may_be_stable": true, "transition_levels": [{"charges": "0/-1", "above_valence_band_eV": 0.29, "below_conduction_band_eV": 1.1}]}, "structure": {"cell": {"a": 3.234, "c": 12.83}, "sites": [["W", "2d", "1/3", "2/3", 0.2402], ["Se", "2d", "1/3", "2/3", 0.6274], ["S", "2d", "1/3", "2/3", 0.879]], "relaxed_in": "r²SCAN+rVV10", "starting_structure": "a calculated one from the Materials Project"}, "ground_state": {"method": "r²SCAN+rVV10", "program": "our DFT code", "energy_above_hull_meV_per_atom": 11, "magnetic_order": "none"}, "notes_on_the_results": {"notes": ["VASP then ran HSE06 on three of the defect's structures and on the perfect cell, with the atoms held. Those are the states that were stable in r²SCAN or might become so, and the hybrid hasn't tested any other charge. The valence-band top is the perfect cell's highest level, moved by r²SCAN's step from its k-point to the true top, and the gap of 1.4 eV is HSE06's by our DFT code. These values leave out spin–orbit coupling, which narrows the ground state's gap by 0.05 eV.", "As the Fermi level rises through the gap, the defect's charge goes from 0 to −1. (0/−1) lies 0.29 eV above the valence-band top and 1.10 eV below the conduction-band bottom. No positive state was found to be stable in the gap (though the crossing (+1/0) lies only 0.32 eV inside the valence band).", "Counting from the valence-band top, the study from r²SCAN+rVV10's energies, in the same gap, has (0/−1) at 0.32 eV.", "At a charge of −1, it has 3 S at 2.60 Å and 3 Se at 2.77 Å, where W had 3 S at 2.41 Å and 3 Se at 2.52 Å. At a charge of 0, with one unpaired electron and 78% of the atoms' spin on five W, it has 3 S at 2.60 Å and 3 Se at 2.79 Å, where W had 3 S at 2.41 Å and 3 Se at 2.52 Å, and lies 0.3 Å off the site.", "The 4f electrons of Pm are held in the core, so any band edge, level or trapping that they would bring is left out. Not every starting structure settled in the search for a distortion that traps a hole at a charge of −1, so a lower state at a charge of 0 may have been missed.", "The remaining notes are on the crystal's structure and ground state.", "Only estimates put some other structures of this formula higher, so one may still be lower. They rest on stored DFT results in VASP's r²SCAN+rVV10, shifted by a fit to the scale of our DFT code's r²SCAN+rVV10. Only the shift depends on structures that a learned potential relaxed.", "At its size, the gap in r²SCAN+rVV10 is typically 20 to 40% too narrow, by our tests, and can be under half the real one."]}, "run_times": {"this_property": ["Our DFT code, r²SCAN single point, 2 runs (6 atoms): 6 s (98 k-points) and 8 s (432 k-points) on 4 vCPUs (AMD EPYC).", "Our DFT code, r²SCAN single point with band energies, 4 runs (6 atoms): from 5 s (225 k-points, bands at 4 k-points) to 11 s (98 k-points, bands at 96 k-points) on 4 vCPUs (AMD EPYC), summing to 30 s.", "Our DFT code, HSE06 single point with band energies (6 atoms, 225 k-points, bands at 4 k-points): 71 s on 16 vCPUs (Intel Xeon).", "Our DFT code, r²SCAN DFPT Γ-point phonons, permittivity and Born charges with their ground state (6 atoms, 225 k-points, further k-points of its own for the field's response): 32 s on 4 vCPUs (AMD EPYC 9R45).", "pydefect, finite-size charge corrections, 11 runs: 2 to 3 s each on 4 vCPUs, summing to 27 s.", "Its runs, timed or not, include those on the perfect crystal, and the semilocal search for the defect's structures."]}}